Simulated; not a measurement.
{"material": "amorphous SiO₂/largely crystalline HfO₂ with an oxide layer of 50% Mg and 50% Sc", "family": "dipole layers between amorphous silica and largely crystalline hafnia", "design": {"dopant": "Sc", "codopant": "Mg", "share": 50}, "added_cations_1e14_per_cm2": {"Mg": 3.63, "Sc": 3.63}, "method": "Learned potentials made this structure. NEP89 quenched the two films, and PET-MAD relaxed them, and then, with every mass set to 25 u, melted the middle of the stack at 5000 K, held it at 3200 K for 4.5 ps, cooled it to 1400 K in 9 ps and then to 100 K, and relaxed it. r²SCAN at 500 eV (PAW, Γ point, dipole correction) then relaxed it for up to 12 steps, towards 0.12 eV/Å. Atoms tagged 0 stayed where the potentials put them, and those tagged 2 moved as one body. The undoped stacks' and crystalline oxides' values were calculated beforehand in the DFT code, with the same PAW files. A threshold shift is the vacuum step of a blank, which is the same stack with a layer of HfO₂, less this stack's.", "check_against_measurements": "This method missed its check: for six elements, differences between mean shifts were 0.32 V off, where 0.25 was allowed and predicting no change gives 0.44. That supports a large change's direction, and not its size. The other quantities are unchecked. Measured with Sc alone, in other stacks: −0.05 V for a whole film of its oxide, with fixed charge taken out (Adachi et al., ECS Transactions 11(4), 157, 2007).", "limits": "There is no silicon channel, gate metal or fixed charge, and the layer was put at the interface by hand. The potentials have no explicit long-range electrostatics. PET-MAD's energies favour large dipoles more than r²SCAN's do, so it probably exaggerates differences between layers. The slab's free faces can set its gap. The melt's height is fixed by an assumed volume for each oxide, which the added thickness mostly repeats.", "note": "This is one small glass. Its step scatters from glass to glass by 0.6 to 1.2 V, depending on the layer, so only the mean of many is a prediction. A state's shares are as the DFT code divides it among the atoms, and another division would give other shares.", "zero_of_the_shifts": "The blank only adds HfO₂ to HfO₂, which should shift nothing, yet its vacuum step lies 0.26 ± 0.05 V from that of the stack with no layer, for an unknown cause. So the zero of these shifts is unsure by about that much, and those from the blank were mostly more negative than the measured ones.", "threshold_shift_of_all_cells_V": {"mean": -0.277, "standard_error": 0.072, "cells": 128, "mean_from_the_stack_with_no_layer": -0.012}, "r2SCAN": {"vacuum_step_hafnia_less_silica_eV": -0.785, "slab_gap_eV": 3.784, "highest_filled_state_shares": {"O": 0.94, "Si": 0.01, "Hf": 0.02, "Sc": 0.02, "Mg": 0.01}, "lowest_empty_state_shares": {"O": 0.21, "Si": 0.03, "Hf": 0.0, "Sc": 0.75, "Mg": 0.01}, "threshold_shift_V": -0.842, "largest_force_left_eV_per_angstrom": 0.111, "dopants": {"Mg": {"effective_coordination_number": 4.41, "oxygen_bond_angstrom": 2.042, "share_of_its_oxygens_on_Si": 0.32, "share_of_its_oxygens_on_Hf": 0.68}, "Sc": {"effective_coordination_number": 5.12, "oxygen_bond_angstrom": 2.1, "share_of_its_oxygens_on_Si": 0.44, "share_of_its_oxygens_on_Hf": 0.56}}, "Si_O_Si_bridges": 44, "oxygens_on_one_Si": 9, "O_O_bonds": 0}, "structure_from_the_learned_potentials": {"cell_angstrom": [10.5, 10.5, 28.0], "elements": "O O O Si O Si Si Si O O O O O O Si O Si Si O O O O O O Si O Si O O Si Si Si O Si O O O Si Si O O O O O O O O Si O O O Si O Si O O O O O O Si O Si O Si O Si O Si O Si O O O O O O O Hf O O O O O O Hf Hf Hf O Hf O Hf O O Hf O O O O O O O O O O Hf O O Hf O O O O Hf O Hf Hf O O O O Hf O Hf O O Hf O O O Hf Hf O O Hf Hf Hf Hf O Hf Hf O O Hf O O Sc O O Sc O O O O O Mg Mg Sc Mg Mg Sc O", "tags": "101000111111111001111000110001010101111100111011101011100000001001110000112112112122122211111222121211211222112211112222212112211111212222212221111111111111111111", "positions_angstrom": [[5.395, 7.473, 11.375], [4.009, 0.845, 5.601], [1.332, 0.825, 11.604], [4.506, 9.771, 5.716], [3.148, 3.468, 6.068], [2.521, 4.906, 6.665], [3.591, 5.059, 9.62], [9.211, 2.943, 9.108], [2.77, 0.097, 13.4], [9.586, 6.41, 11.713], [9.505, 1.944, 12.169], [1.447, 7.345, 12.41], [8.018, 7.757, 15.667], [7.744, 8.165, 12.238], [2.268, 1.05, 14.71], [4.399, 2.02, 7.961], [7.486, 9.611, 5.907], [4.036, 2.125, 9.552], [2.041, 2.572, 14.34], [3.22, 0.866, 10.122], [7.253, 0.719, 11.521], [7.993, 0.663, 5.766], [10.472, 0.589, 6.151], [8.596, 8.468, 5.493], [5.78, 0.466, 10.852], [7.508, 6.386, 10.355], [9.773, 7.464, 6.049], [3.448, 8.718, 5.005], [9.188, 4.302, 8.178], [2.892, 0.107, 11.606], [3.411, 1.947, 6.664], [6.294, 7.542, 12.748], [0.634, 7.739, 5.16], [0.465, 2.16, 11.421], [2.069, 1.305, 7.322], [2.85, 9.032, 11.155], [0.194, 7.688, 15.205], [8.586, 7.478, 11.024], [2.14, 3.846, 13.333], [8.122, 3.113, 10.347], [2.666, 6.396, 5.957], [0.243, 10.16, 8.546], [9.115, 8.544, 9.955], [3.274, 3.505, 9.954], [1.135, 3.48, 12.076], [9.349, 5.873, 5.976], [5.877, 9.859, 9.656], [2.093, 7.615, 10.978], [1.065, 7.849, 9.747], [8.902, 1.745, 8.044], [5.481, 1.971, 10.282], [9.834, 4.478, 6.69], [5.193, 5.222, 9.94], [7.963, 2.152, 11.718], [0.1, 2.588, 9.868], [1.863, 9.152, 6.845], [10.144, 7.732, 7.626], [6.03, 9.548, 5.135], [9.42, 3.087, 5.885], [0.948, 4.583, 6.839], [9.185, 1.55, 6.444], [3.348, 5.159, 8.022], [5.901, 6.655, 10.061], [7.209, 9.273, 7.47], [2.166, 7.961, 5.731], [3.554, 0.809, 15.659], [10.414, 8.611, 8.958], [7.201, 3.166, 12.778], [1.078, 0.036, 7.206], [4.611, 9.432, 7.314], [5.838, 8.989, 8.268], [5.655, 7.423, 8.657], [1.431, 5.059, 14.135], [3.431, 2.98, 17.844], [1.684, 4.235, 22.943], [0.488, 0.718, 19.339], [5.746, 7.682, 19.297], [4.123, 0.726, 22.993], [9.921, 0.723, 16.864], [8.344, 4.28, 19.124], [1.72, 2.488, 20.986], [8.406, 3.751, 16.072], [1.683, 0.735, 22.939], [6.936, 7.729, 22.944], [6.114, 0.724, 19.332], [5.561, 4.229, 21.47], [0.313, 4.232, 21.467], [8.229, 5.978, 22.567], [8.964, 5.401, 14.008], [7.108, 2.534, 18.906], [6.515, 5.93, 13.148], [1.738, 6.116, 18.772], [8.29, 7.734, 18.896], [4.126, 4.228, 22.994], [5.561, 0.727, 21.471], [9.374, 0.731, 22.995], [5.938, 6.141, 17.117], [1.722, 9.48, 20.985], [8.491, 5.886, 17.248], [9.377, 4.23, 22.993], [2.94, 0.5, 18.549], [0.564, 7.7, 19.396], [9.692, 2.483, 21.177], [0.551, 2.505, 17.213], [8.441, 9.738, 17.419], [8.227, 9.478, 22.569], [9.697, 9.483, 21.18], [4.444, 2.478, 21.18], [6.968, 9.357, 18.808], [0.848, 4.202, 19.268], [6.971, 5.98, 20.984], [9.695, 5.98, 21.174], [0.374, 5.932, 17.373], [4.825, 4.247, 17.231], [2.961, 7.979, 18.611], [9.681, 4.13, 17.596], [8.226, 2.48, 22.57], [4.446, 9.477, 21.177], [6.972, 9.474, 20.986], [6.936, 4.232, 22.94], [1.685, 7.729, 22.937], [4.438, 7.683, 17.309], [1.722, 5.977, 20.981], [9.452, 7.74, 17.051], [3.411, 5.722, 17.582], [4.446, 5.978, 21.177], [0.31, 0.733, 21.47], [5.625, 9.413, 17.285], [8.744, 1.931, 18.085], [5.762, 4.283, 19.132], [1.646, 9.511, 18.927], [1.816, 2.303, 18.776], [9.377, 7.728, 22.99], [5.988, 2.369, 17.21], [0.313, 7.729, 21.465], [5.564, 7.727, 21.47], [2.977, 5.977, 22.566], [2.976, 2.479, 22.568], [4.126, 7.727, 22.994], [7.178, 6.045, 18.849], [2.977, 9.476, 22.568], [6.969, 2.478, 20.987], [6.933, 0.728, 22.94], [0.207, 6.47, 13.675], [6.129, 0.572, 14.869], [5.745, 8.383, 13.957], [7.124, 2.267, 15.424], [8.642, 0.899, 15.421], [0.475, 9.325, 17.278], [8.16, 5.001, 12.318], [3.499, 8.469, 15.759], [5.776, 4.162, 15.326], [3.628, 4.118, 12.886], [2.887, 6.263, 10.447], [4.676, 0.106, 12.012], [4.522, 0.898, 17.41], [1.595, 8.951, 15.613], [4.595, 9.995, 14.341], [7.394, 9.674, 15.538], [5.383, 4.237, 13.412], [7.485, 5.648, 15.509], [0.963, 0.344, 15.333]]}, "structure_after_r2SCAN": {"cell_angstrom": [10.5, 10.5, 28.0], "elements": "O O O Si O Si Si Si O O O O O O Si O Si Si O O O O O O Si O Si O O Si Si Si O Si O O O Si Si O O O O O O O O Si O O O Si O Si O O O O O O Si O Si O Si O Si O Si O Si O O O O O O O Hf O O O O O O Hf Hf Hf O Hf O Hf O O Hf O O O O O O O O O O Hf O O Hf O O O O Hf O Hf Hf O O O O Hf O Hf O O Hf O O O Hf Hf O O Hf Hf Hf Hf O Hf Hf O O Hf O O Sc O O Sc O O O O O Mg Mg Sc Mg Mg Sc O", "tags": "101000111111111001111000110001010101111100111011101011100000001001110000112112112122122211111222121211211222112211112222212112211111212222212221111111111111111111", "positions_angstrom": [[5.56, 7.346, 11.353], [4.009, 0.845, 5.601], [1.43, 0.607, 11.398], [4.506, 9.771, 5.716], [3.148, 3.468, 6.068], [2.521, 4.906, 6.665], [3.662, 4.995, 9.593], [9.289, 2.928, 9.076], [2.846, -0.154, 13.203], [9.753, 6.126, 11.42], [9.67, 1.689, 12.028], [1.482, 7.361, 12.279], [8.19, 7.31, 15.407], [7.966, 7.848, 12.224], [2.385, 0.767, 14.53], [4.399, 2.02, 7.961], [7.486, 9.611, 5.907], [4.129, 2.094, 9.553], [2.11, 2.297, 14.201], [3.372, 0.786, 10.062], [7.393, 0.559, 11.377], [7.993, 0.663, 5.766], [10.472, 0.589, 6.151], [8.596, 8.468, 5.493], [5.874, 0.423, 10.807], [7.607, 6.296, 10.174], [9.773, 7.464, 6.049], [3.448, 8.718, 5.005], [9.188, 4.302, 8.178], [3.016, -0.05, 11.481], [3.411, 1.947, 6.664], [6.495, 7.264, 12.698], [0.634, 7.739, 5.16], [0.598, 1.962, 11.262], [2.069, 1.305, 7.322], [3.071, 8.897, 10.978], [0.314, 7.287, 14.922], [8.741, 7.283, 10.912], [2.336, 3.536, 13.171], [8.261, 3.067, 10.376], [2.666, 6.396, 5.957], [0.243, 10.16, 8.546], [9.242, 8.48, 9.983], [3.336, 3.452, 9.926], [1.282, 3.255, 11.938], [9.349, 5.873, 5.976], [5.907, 9.839, 9.622], [2.195, 7.554, 10.868], [1.214, 7.819, 9.605], [8.902, 1.745, 8.044], [5.586, 1.95, 10.277], [9.834, 4.478, 6.69], [5.274, 5.153, 9.844], [8.136, 1.947, 11.657], [0.2, 2.516, 9.751], [1.863, 9.152, 6.845], [10.144, 7.732, 7.626], [6.03, 9.548, 5.135], [9.42, 3.087, 5.885], [0.948, 4.583, 6.839], [9.185, 1.55, 6.444], [3.348, 5.159, 8.022], [5.992, 6.582, 9.988], [7.209, 9.273, 7.47], [2.166, 7.961, 5.731], [3.696, 0.507, 15.432], [10.491, 8.594, 8.942], [7.373, 2.89, 12.748], [1.078, 0.036, 7.206], [4.611, 9.432, 7.314], [5.838, 8.989, 8.268], [5.655, 7.423, 8.657], [1.772, 4.871, 13.882], [3.64, 2.56, 17.59], [1.9, 3.764, 22.584], [0.676, 0.245, 18.984], [5.926, 7.231, 18.943], [4.339, 0.255, 22.634], [10.08, 0.273, 16.554], [8.531, 3.827, 18.789], [1.935, 2.017, 20.628], [8.635, 3.34, 15.721], [1.899, 0.264, 22.581], [7.152, 7.258, 22.585], [6.291, 0.271, 18.966], [5.777, 3.758, 21.111], [0.528, 3.76, 21.109], [8.445, 5.507, 22.209], [9.175, 5.035, 13.687], [7.311, 2.101, 18.566], [6.663, 5.63, 12.977], [1.944, 5.657, 18.407], [8.465, 7.29, 18.594], [4.342, 3.757, 22.635], [5.776, 0.256, 21.112], [9.59, 0.26, 22.637], [6.15, 5.712, 16.792], [1.937, 9.008, 20.627], [8.728, 5.442, 16.959], [9.592, 3.759, 22.635], [3.138, 0.048, 18.225], [0.76, 7.231, 19.025], [9.908, 2.011, 20.819], [0.762, 2.05, 16.878], [8.633, 9.296, 17.13], [8.443, 9.006, 22.21], [9.913, 9.012, 20.821], [4.66, 2.006, 20.822], [7.139, 8.896, 18.47], [1.031, 3.742, 18.926], [7.187, 5.509, 20.626], [9.911, 5.509, 20.816], [0.616, 5.453, 17.004], [5.014, 3.822, 16.928], [3.17, 7.523, 18.262], [9.897, 3.676, 17.273], [8.442, 2.009, 22.212], [4.662, 9.006, 20.819], [7.188, 9.003, 20.628], [7.151, 3.761, 22.582], [1.901, 7.257, 22.578], [4.617, 7.249, 16.937], [1.938, 5.505, 20.623], [9.64, 7.313, 16.769], [3.613, 5.299, 17.202], [4.662, 5.506, 20.819], [0.526, 0.262, 21.112], [5.832, 8.963, 16.91], [8.955, 1.527, 17.752], [5.961, 3.842, 18.81], [1.854, 9.05, 18.568], [2.005, 1.84, 18.44], [9.593, 7.257, 22.631], [6.199, 1.96, 16.883], [0.528, 7.258, 21.107], [5.78, 7.256, 21.112], [3.192, 5.506, 22.207], [3.192, 2.008, 22.21], [4.342, 7.256, 22.635], [7.38, 5.595, 18.516], [3.193, 9.005, 22.209], [7.185, 2.007, 20.629], [7.148, 0.257, 22.582], [0.385, 6.126, 13.398], [6.264, 0.23, 14.607], [5.975, 8.104, 13.916], [7.319, 1.88, 15.09], [8.788, 0.454, 15.125], [0.672, 8.877, 16.939], [8.29, 4.751, 12.037], [3.626, 8.108, 15.445], [5.971, 3.77, 15.066], [3.833, 3.625, 12.685], [2.964, 6.161, 10.457], [4.804, 0.008, 11.953], [4.746, 0.499, 17.15], [1.731, 8.565, 15.224], [4.716, 9.708, 14.12], [7.475, 9.22, 15.251], [5.573, 3.901, 13.196], [7.69, 5.214, 15.238], [1.101, -0.025, 15.069]]}, "run_times": ["melt and quench of 2 cells with the learned potential PET-MAD, 64 runs (162 atoms): 2,001 to 4,975 s each on 4 vCPUs (AMD EPYC, Intel Xeon).", "r²SCAN relaxation, 128 runs (162 atoms): 108 to 693 s each on 16 vCPUs (AMD EPYC, Intel Xeon).", "HSE06 single point, 4 runs (162 atoms): 415 to 692 s each on 16 vCPUs (AMD EPYC)."]}